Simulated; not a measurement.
{"formula": "InSbTe3", "space_group": "R3m", "property": "Seebeck coefficient against doping and temperature", "of": {"carriers": "electrons"}, "method": {"name": "Boltzmann equation at a constant relaxation time, on r²SCAN's bands with spin–orbit coupling and without rVV10", "program": "The DFT code and BoltzTraP2 26.3.1", "known_error": "In our tests on six undoped semimetals at 300 K, it had the wrong sign in four, and missed the measured coefficients by 9 to 177 μV/K. In later tests with the DFT code on ScAs and WSi₂, whose bands overlap by over 1 eV, it had the right signs, and missed their small coefficients by up to 7 μV/K. In our tests on 18 doped crystals with gaps under 1 eV in r²SCAN, it missed 76 measured coefficients by 24 μV/K in the median, and nine in ten by under 100. Our checks add no k-points between the lines that a note describes, so a value can occasionally be off by several times what they show, above all where many bands cross near an edge, as in a supercell."}, "notes": ["Each mass is that of one parabolic band with as many electrons and the same conductivity or Seebeck coefficient. Those are of the electrons alone, and count the undoped crystal's own among them.", "The values without an axis are for grains of all orientations side by side.", "While one sign of carrier conducts, the coefficient depends on how the relaxation time changes with energy, and not on its length. The second set of values has scattering in proportion to the density of states, which in doped crystals missed measurements by more, nearly always falling short, and sometimes had the wrong sign. Among undoped semimetals it had the measured sign in CoSi, NbP, NbAs, TaAs and ScAs, but on r²SCAN's bands not in Fe₂VAl.", "Doping only moves the Fermi level in the static crystal's bands, which is crude at 10²¹ per cm³. Phonon drag and polarons are left out, and whether the crystal can be so doped or so heated isn't calculated.", "The remaining notes are on the crystal's structure and ground state.", "Without spin–orbit coupling, a narrow gap in r²SCAN+rVV10 of a compound of Sb, Te, Hg or Tl can be too wide as well as too narrow.", "With spin–orbit coupling a gap in r²SCAN+rVV10 is usually too narrow, so it needn't be nearer the real one than the gap without."], "caution": "Some of these results are doubtful; see the notes after them.", "structure": {"cell": {"a": 4.277, "c": 30.417}, "sites": [["In", "3a", 0, 0, 0], ["Sb", "3a", 0, 0, 0.205], ["Te", "3a", 0, 0, 0.3826], ["Te", "3a", 0, 0, 0.604], ["Te", "3a", 0, 0, 0.8165]], "relaxed_in": "r²SCAN+rVV10", "starting_structure": "a calculated one, made by putting other elements into a structure from the Materials Project or the Crystallography Open Database and relaxing it with the learned potential PET-OMat"}, "values": {"net_doping_per_cm3": [1e+18, 1e+19, 1e+20, 1e+21], "seebeck_coefficient_microvolt_per_K": {"300 K": [-80, -120, -126, -41], "600 K": [-87, -105, -170, -79], "900 K": [-71, -80, -144, -108]}, "seebeck_coefficient_with_scattering_by_density_of_states_microvolt_per_K": {"300 K": [33, 9, -48, -9], "600 K": [26, 22, -28, -21], "900 K": [11, 10, -8, -32]}, "seebeck_coefficient_by_axis_microvolt_per_K": {"a": {"300 K": [-63, -108, -127, -40], "600 K": [-65, -85, -165, -80], "900 K": [-46, -56, -128, -111]}, "c": {"300 K": [-112, -143, -124, -42], "600 K": [-132, -146, -180, -78], "900 K": [-126, -133, -173, -105]}}, "conductivity_over_relaxation_time_1e18_per_ohm_m_s": {"300 K": [2.7, 3.1, 12, 82], "600 K": [6.5, 6.7, 12, 76], "900 K": [12, 12, 16, 69]}, "conductivity_over_relaxation_time_by_axis_1e18_per_ohm_m_s": {"a": {"300 K": [2.7, 3.0, 11, 77], "600 K": [6.6, 6.8, 12, 72], "900 K": [13, 13, 15, 66]}, "c": {"300 K": [2.7, 3.2, 13, 91], "600 K": [6.2, 6.6, 13, 84], "900 K": [11, 12, 16, 75]}}, "undoped_seebeck_coefficient_microvolt_per_K": {"300 K": -74, "600 K": -84, "900 K": -70}, "undoped_seebeck_coefficient_with_scattering_by_density_of_states_microvolt_per_K": {"300 K": 35, "600 K": 27, "900 K": 12}, "undoped_seebeck_coefficient_by_axis_microvolt_per_K": {"a": {"300 K": -57, "600 K": -63, "900 K": -45}, "c": {"300 K": -108, "600 K": -130, "900 K": -125}}, "undoped_conductivity_over_relaxation_time_1e18_per_ohm_m_s": {"300 K": 2.6, "600 K": 6.4, "900 K": 12}, "undoped_conductivity_over_relaxation_time_by_axis_1e18_per_ohm_m_s": {"a": {"300 K": 2.6, "600 K": 6.6, "900 K": 13}, "c": {"300 K": 2.6, "600 K": 6.2, "900 K": 11}}, "undoped_carriers_of_each_sign_per_cm3": {"300 K": 1.2e+19, "600 K": 3.5e+19, "900 K": 7.8e+19}, "fermi_level_above_the_conduction_band_bottom_eV": {"300 K": [0.0, 0.01, 0.08, 0.27], "600 K": [-0.02, -0.02, 0.05, 0.26], "900 K": [-0.04, -0.04, 0.01, 0.23]}, "conductivity_mass_in_electron_masses": {"300 K": [0.23, 0.23, 0.25, 0.34], "600 K": [0.27, 0.27, 0.28, 0.37], "900 K": [0.32, 0.32, 0.33, 0.41]}, "seebeck_mass_in_electron_masses": {"300 K": [0.92, 0.93, 1.1, 1.4], "600 K": [1.2, 1.2, 1.2, 1.4], "900 K": [1.3, 1.3, 1.3, 1.4]}, "highest_power_factor_over_relaxation_time_1e10_W_per_m_K2_s": {"300 K": 20, "600 K": 56, "900 K": 85}, "doping_at_that_power_factor_per_cm3": {"300 K": 3e+20, "600 K": 4e+20, "900 K": 7e+20}, "seebeck_coefficient_at_that_power_factor_microvolt_per_K": {"300 K": -88, "600 K": -121, "900 K": -129}, "with_a_coefficient_of_at_least_100_microvolt_per_K": {"highest_power_factor_over_relaxation_time_1e10_W_per_m_K2_s": {"300 K": 20}, "doping_at_that_power_factor_per_cm3": {"300 K": 2e+20}, "seebeck_coefficient_at_that_power_factor_microvolt_per_K": {"300 K": -100}}, "overlap_of_these_bands_eV": 0.01}, "ground_state": {"method": "r²SCAN+rVV10", "program": "dft", "energy_above_hull_meV_per_atom": 15, "magnetic_order": "none"}, "notes_on_the_results": {"notes": ["The undoped crystal's own electrons and holes change the coefficient by 10 μV/K or more up to 10¹⁹ per cm³ at 300 K, up to 10²⁰ at 600 K and up to 10²⁰ at 900 K, and the second set's often at heavier doping and lower temperature too. Those values hang on the overlap, and on giving electrons and holes the same relaxation time. r²SCAN can close a real gap. HSE06 gives these bands a gap of 0.12 eV.", "The bands have an overlap of 0.01 eV, against a gap of 0.13 eV without spin–orbit coupling. A narrow gap or an overlap can change much with the method, and these results with it.", "Within 0.3 eV of their bottom, the conduction bands have minima at a point near k = (0, 0.44, 0.56) (6 valleys), at a point near k = (0.4, 0.2, 0.51) (6 valleys, with one spin, 0.07 eV higher) and at a point near k = (0.41, 0.19, 0.5) (6 valleys, with one spin, 0.14 eV higher). Here k is in the reciprocal axes of the conventional cell. Valleys with a barrier of under 15 meV between them count as one. Where the coupling parts the spins, a valley that is named for a point may lie beside it. Where two bands cross, the interpolation can make the crossing look like a valley.", "The sums count the calculated bands' states within 1.2 eV of the band edges, with BoltzTraP2's limit on the Fermi function's argument (fd._FD_XMAX) set to 60. For the second set, our script finds the mean squared velocity at each energy in bins of 0.005 meV, on up to eight randomly shifted k-meshes.", "BoltzTraP2 interpolated the bands from 2,797 k-points that symmetry leaves distinct, and misses further points near the edges by about 1 meV. The crystal's lattice planes lie up to 10.1 Å apart, so each k-point near a band edge was put on a line of 16 across the zone, at right angles to those planes. As a check, the sums were repeated with lines of half as many, and with a Fourier series that is smoother from one line to the next, and on a coarser mesh of the interpolated bands, each time with other random shifts. That changes the given tables of Seebeck coefficients and conductivities by 1% or less, with a coefficient's size taken as at least 86 μV/K and at most 500.", "The undoped values hang on the overlap, and the coefficient above all on the assumption that electrons and holes have the same relaxation time. At 300, 600 and 900 K the two sets disagree even in its sign, so the bands alone don't settle it.", "The highest power factor is sought among the dopings of 10¹⁷ to 10²¹ per cm³ that give the coefficient the carriers' own sign, and leave the Fermi level within 0.5 eV of the overlap. At 300 K its coefficient is under 100 μV/K in size, so the carriers' own conduction of heat would leave a poor thermoelectric."]}, "run_times": {"this_property": ["r²SCAN single point, 2 runs (5 atoms): 8 s (64 k-points) and 12 s (338 k-points) on 4 vCPUs.", "r²SCAN single point with band energies, 4 runs (5 atoms, 169 k-points): from 8 s (bands at 6 k-points) to 18 s (bands at 89 k-points) on 4 vCPUs (AMD EPYC), summing to 50 s.", "r²SCAN+SOC single point with band energies, 4 runs (5 atoms, 121 k-points): from 11 s (bands at 49 k-points) to 38 s (bands at 234 k-points) on 16 vCPUs (AMD EPYC), summing to 98 s.", "r²SCAN+SOC single point with band energies, 10 runs (5 atoms, 121 k-points): from 1.7 min to 4.9 min (both of those: bands at 226 k-points) on 4 vCPUs (Intel Xeon), summing to 30 min.", "BoltzTraP2, band interpolation and Boltzmann transport, 2 runs (5 atoms, 10 bands, 2,797 irreducible k-points): 3.0 to 3.1 min each on 16 vCPUs.", "BoltzTraP2, band interpolation and Boltzmann transport, 2 runs (5 atoms, 10 bands): 72 s (1,577 irreducible k-points) and 72 s (2,797 irreducible k-points) on 4 vCPUs (AMD EPYC).", "BoltzTraP2, band interpolation and search for valleys (5 atoms, 10 bands, 547 irreducible k-points): 26 s on 4 vCPUs (AMD EPYC).", "Together these used 4.3 vCPU-hours."]}}